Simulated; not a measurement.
{"formula": "H2Te2O3F4", "space_group": "Fdd2", "property": "electric field gradients and quadrupole couplings", "method": {"name": "r²SCAN+rVV10", "program": "dft", "known_error": "In our tests on 74 crystals, 83 quadrupole couplings of various elements lay typically 10% from the measured ones, and within 25% four times in five, though small ones can be far off."}, "notes": ["The gradients are for atoms at rest. Vzz is the tensor's principal value of largest size. A coupling is the size of eQVzz/h, for the isotope's tabulated quadrupole moment Q (Stone, IAEA, INDC(NDS)-0833, 2021). A site's number counts its element's sites in the structure's order.", "Spin–orbit coupling is left out, which can move the gradients at and beside Te. In our tests it moved some heavy elements' by next to nothing, and Bi's in Bi₂Se₃ by over half.", "Our tests had no ²H. Where water or a CH₃, NH₃ or NH₄ group turns, a measured coupling is an average, and can be far smaller.", "The remaining notes are on the crystal's structure and ground state.", "In a crystal of molecules, the gap in r²SCAN+rVV10 was typically 35 to 45% narrower than by G₀W₀ in our tests.", "With spin–orbit coupling a gap in r²SCAN+rVV10 is usually too narrow, so it needn't be nearer the real one than the gap without."], "caution": "Some of these results are doubtful; see the notes after them.", "structure": {"cell": {"a": 11.57, "b": 20.622, "c": 4.681}, "sites": [["H", "16b", 0.1233, 0.1007, 0], ["Te", "16b", 0.1101, 0.4487, 0.9611], ["O", "8a", 0, 0, 0.6737], ["O", "16b", 0.066, 0.3676, 0.1213], ["F", "16b", 0.035, 0.0692, 0.2268], ["F", "16b", 0.0469, 0.21, 0.0587]], "relaxed_in": "r²SCAN+rVV10", "starting_structure": "a measured one from the Crystallography Open Database"}, "values": {"sites": {"H": {"Vzz_1e21_V_per_m2": 3.23, "asymmetry": 0.13, "isotope": "2H", "quadrupole_coupling_size_MHz": 0.223, "highest_NQR_line_MHz": 0.174}, "Te": {"Vzz_1e21_V_per_m2": -50.1, "asymmetry": 0.48}, "O1": {"Vzz_1e21_V_per_m2": 12.2, "asymmetry": 0.75, "Vzz_axis": "at 31° to its shortest bond (to Te)", "isotope": "17O", "quadrupole_coupling_size_MHz": 7.56, "highest_NQR_line_MHz": 2.08}, "O2": {"Vzz_1e21_V_per_m2": -12.1, "asymmetry": 0.88, "Vzz_axis": "at 87° to the line to its nearest atom, an H", "isotope": "17O", "quadrupole_coupling_size_MHz": 7.47, "highest_NQR_line_MHz": 2.02}, "F1": {"Vzz_1e21_V_per_m2": 12.3, "asymmetry": 0.23}, "F2": {"Vzz_1e21_V_per_m2": 13.6, "asymmetry": 0.06}}}, "ground_state": {"method": "r²SCAN+rVV10", "program": "dft", "energy_above_hull_meV_per_atom": 0, "magnetic_order": "none"}, "notes_on_the_results": {"notes": ["By Löwdin's projections, O1's p orbital along the axis of Vzz holds 1.43 electrons, and the two across it 1.78 each on average; O2's p orbital along the axis of Vzz holds 1.89 electrons, and the two across it 1.57 each on average. These counts move charge from anions to cations, so they compare only between sites with like neighbours, and to about 0.03 electron. In our tests such counts followed large changes of a gradient, but not always those of about 10%.", "Where the asymmetry is near 1, Vzz's sign and axis say little."]}, "run_times": {"this_property": ["r²SCAN+rVV10 single point with electric field gradients (22 atoms, 160 k-points): 18 s on 16 vCPUs (AMD EPYC).", "r²SCAN+rVV10 single point (22 atoms, 160 k-points): 23 s on 16 vCPUs (AMD EPYC).", "Together these used 11 vCPU-minutes."]}}